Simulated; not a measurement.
{"formula": "ZnGa2Te2S2", "space_group": "C2", "property": "relaxed structure and formation energy", "method": {"name": "r²SCAN+rVV10", "program": "dft"}, "notes": ["A learned potential took the relaxation's first steps, and DFT finished it. No distortion of lower symmetry was looked for, except any that an order of spins or orbitals brings, so the crystal may be unstable against one.", "The values with spin–orbit coupling rest on a further run, with no atom moved. All the others leave it out.", "The hull is built from a list of measured and predicted phases of these elements, in the same method. Most of those were relaxed by a learned potential and then loosely by DFT, which in a few left the potential's cell as it was.", "A label such as Ga1 counts that element's sites, in the structure's order.", "The formation energy is relative to hcp Zn, α-Ga, trigonal Te and orthorhombic S₈.", "Our list of phases has no other structure of this formula, so none was compared.", "The gap in r²SCAN+rVV10 is typically 20 to 30% too narrow, by our tests."], "values": {"formation_energy_eV_per_atom": -0.62, "energy_above_hull_meV_per_atom": 50, "cohesive_energy_eV_per_atom": 3.32, "band_gap_eV": 1.29, "gap_is_direct": false, "least_direct_gap_eV": 1.34, "density_g_per_cm3": 4.89, "volume_Å3_per_atom": 25.43, "magnetic_order": "none", "formation_energy_with_spin_orbit_eV_per_atom": -0.616, "band_gap_with_spin_orbit_eV": 1.21, "least_direct_gap_with_spin_orbit_eV": 1.31, "dimensions_of_bonding": 3, "is_polar": true, "nearest_neighbours_Å": {"Ga–S": 2.31, "Zn–S": 2.39, "Ga–Te": 2.58}, "neighbours": {"Zn": "2 S at 2.39 Å (116° apart) and 2 Te at 2.63 Å [ZnS₂Te₂ tetrahedron, angles 103 to 116°]", "Ga1": "2 S at 2.33 Å (111° apart) and 2 Te at 2.60 Å [GaS₂Te₂ tetrahedron, angles 105 to 115°]", "Ga2": "2 S at 2.31 Å (120° apart) and 2 Te at 2.58 Å [GaS₂Te₂ tetrahedron, angles 105 to 120°]", "Te": "2 Ga at 2.58 and 2.60 Å and 1 Zn at 2.63 Å", "S": "2 Ga at 2.31 and 2.33 Å and 1 Zn at 2.39 Å"}, "shortest_distances_of_other_pairs_Å": {"Ga–Ga": 3.77, "Zn–Ga": 3.77}, "lowest_mixture_of_other_formulas": [{"formula": "ZnGa2S4", "space_group": "I-4", "share_of_atoms": 0.5, "formation_energy_eV_per_atom": -0.893, "structure_is_from": "the Materials Project"}, {"formula": "ZnGa2Te4", "space_group": "I-4", "share_of_atoms": 0.5, "formation_energy_eV_per_atom": -0.447, "structure_is_from": "the Materials Project"}], "energy_above_that_mixture_meV_per_atom": 50}, "structure": {"cell": {"a": 7.888, "b": 10.886, "c": 5.679, "beta": 133.11}, "sites": [["Zn", "2a", 0, 0, 0], ["Ga", "2a", 0, 0.4956, 0], ["Ga", "2b", 0, 0.723, 0.5], ["Te", "4c", 0.2265, 0.3522, 0.5007], ["S", "4c", 0.2343, 0.6162, 0.9812]], "relaxed_in": "r²SCAN+rVV10", "before_relaxation": {"source": "a calculated one from the Open Quantum Materials Database", "space_group": "C2", "cell": {"a": 7.938, "b": 11.063, "c": 5.725, "beta": 133.08}, "sites": [["Zn", "2a", 0, 0, 0], ["Ga", "2a", 0, 0.4975, 0], ["Ga", "2b", 0, 0.7248, 0.5], ["Te", "4c", 0.2228, 0.353, 0.4992], ["S", "4c", 0.2358, 0.6183, 0.9836]]}}, "notes_on_the_results": {"notes": ["Through its 2 Te and 2 S, Zn shares corners with 8 Ga. Through its 2 Te and 2 S, each Ga shares corners with 4 Zn and 4 Ga (Ga–S/Te–Ga 106 to 109°).", "No moments survive from a start with parallel spins.", "The band gap is indirect, from Γ to the zone-boundary point k = (1, 0, −0.5). The least direct gap lies at the zone-boundary point k = (1, 0, −0.5). Here k is in the reciprocal axes of the conventional cell."], "on_the_method": {"known_error": "On compounds with a large volume per atom in our tests, it missed measured formation enthalpies by 0.06 eV per atom and volumes by 1.7% on average. Its competing phases and elements may have used any of our builds. Put on one zero, their energies agreed within 0.13 meV per atom in nine of ten, but about one magnetic run in fifty ended in another state."}}, "run_times": {"relaxation_and_ground_state": ["The learned potential PET-MAD, first guess at the structure, which DFT may not use (7 atoms): 12 s on 4 vCPUs (Intel Xeon).", "r²SCAN+rVV10 single point, 3 runs (7 atoms): from 8 s (32 k-points) to 20 s (224 k-points) on 4 vCPUs (AMD EPYC), summing to 43 s.", "r²SCAN+rVV10 relaxation (7 atoms, 48 k-points, 6 steps): 18 s on 4 vCPUs (AMD EPYC).", "r²SCAN+rVV10 single point with band energies, 2 runs (7 atoms, 60 k-points): 11 s (bands at 10 k-points) and 24 s (bands at 105 k-points) on 4 vCPUs (AMD EPYC).", "r²SCAN+rVV10+SOC single point with band energies (7 atoms, 32 k-points, bands at 9 k-points): 10 s on 16 vCPUs (AMD EPYC).", "Together these used 9.9 vCPU-minutes."]}}